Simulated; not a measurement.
{"material": "amorphous Ti₀.₇Nb₀.₃O₂.₁₅ on GaAs", "family": "amorphous insulators on silicon, germanium and other cubic channels", "design": {"channel": "GaAs", "host": "Ti", "guest": "Nb", "share": 0.3, "nitrogen": 0}, "what": "one cell of amorphous Ti₀.₇Nb₀.₃O₂.₁₅", "formula": "Nb10Ti23O71", "method": "Quenched from the melt with the learned potential PET-MAD, which also gave the vibrations, and relaxed with its cell in r²SCAN (our DFT code). The gap with vibrations is from one snapshot, so its difference from the gap at rest is noisy. A gap is at Γ. It passes over one filled level for every 20 anions, and up to as many empty ones that are spread over fewer than ten atoms. The optical permittivity is from r²SCAN in VASP.", "check_against_measurements": {"summary": "This method failed its check, against internal photoemission from one group on 12 channels and photoemission from seven groups on silicon. Between channels, a change in the insulator's conduction edge over the channel's valence edge was 0.68 eV off (root mean square), where 0.5 was allowed and predicting no change gives 0.70. A change of insulator was 0.69 eV off for electrons, against 0.64, and 0.87 for holes, against 0.92. Without silica, both were about twice as far off as predicting no change. Against internal photoemission, the conduction edges of insulators other than silica lay 0.5 eV too low on silicon, on average, and 0.5 eV too high on germanium. Barriers for holes were 0.7 eV too high on average, and Al₂O₃'s and HfO₂'s on silicon 0.9 to 2.3 eV too high. Nine of the alloy channels weren't compared, SiGe among them. The channel's gap, which the barrier for electrons subtracts, is unchecked, as are the density, the permittivity and the bonds.", "properties": {}}, "caveats": ["By our own rule, a cell is partly crystallised if its cations' strongest Bragg peak is over half a perfect crystal's. Glassy ones have 0.15 to 0.4 of it, and some lie between.", "The hybrid's gaps of these glasses can miss those of real films by about 2 eV either way. Silica's is 9.9 eV against a measured 8.9 (Afanas'ev and Stesmans, 2000)."], "quench_ps": 14.1, "partly_crystallised": false, "density_g_cm3": 3.028, "optical_permittivity_zz": 3.508, "gap_ev": {"r2scan": 3.456, "hse06": 4.527, "dielectric_dependent_pbe0": 5.616, "dielectric_dependent_pbe0_with_vibrations": 5.589}, "cations": {"Nb": {"anions_around": 5.7, "median_bond_angstrom": 1.961}, "Ti": {"anions_around": 5.043, "median_bond_angstrom": 1.88}}, "largest_force_left_ev_angstrom": 0.035, "structure_from_learned_potential": {"lattice_angstrom": [[12.106, 0.0, 0.0], [0.0, 12.106, 0.0], [0.0, 0.0, 12.106]], "sites_fractional": [["O", 0.1202, 0.0645, 0.5948], ["O", 0.1879, 0.8506, 0.698], ["Ti", 0.3239, 0.6008, 0.6962], ["O", 0.0122, 0.9792, 0.3728], ["Nb", 0.87, 0.6847, 0.6176], ["O", 0.5577, 0.4113, 0.6204], ["O", 0.5922, 0.1281, 0.61], ["O", 0.9389, 0.424, 0.3796], ["O", 0.8133, 0.8519, 0.6037], ["O", 0.0502, 0.3661, 0.5858], ["O", 0.4195, 0.5037, 0.8059], ["O", 0.6217, 0.4984, 0.9279], ["Ti", 0.3785, 0.9071, 0.4015], ["O", 0.2477, 0.6592, 0.8147], ["O", 0.842, 0.6525, 0.7667], ["Ti", 0.9544, 0.3831, 0.231], ["Ti", 0.4238, 0.3391, 0.1989], ["O", 0.6771, 0.3926, 0.4324], ["Ti", 0.2426, 0.977, 0.6594], ["O", 0.8423, 0.5221, 0.5682], ["Ti", 0.1967, 0.6278, 0.9521], ["O", 0.2533, 0.4635, 0.665], ["Nb", 0.6721, 0.3328, 0.2766], ["Nb", 0.5258, 0.023, 0.7087], ["O", 0.4439, 0.4074, 0.0613], ["Ti", 0.1197, 0.7455, 0.6093], ["O", 0.0022, 0.027, 0.7762], ["O", 0.9616, 0.5265, 0.1787], ["O", 0.3802, 0.4928, 0.4729], ["O", 0.1221, 0.5404, 0.4348], ["O", 0.4549, 0.122, 0.8023], ["O", 0.2231, 0.3454, 0.4466], ["O", 0.2957, 0.2862, 0.8984], ["Nb", 0.0163, 0.1674, 0.7104], ["O", 0.2634, 0.5024, 0.9787], ["O", 0.0854, 0.3097, 0.2402], ["Ti", 0.5601, 0.1374, 0.448], ["Nb", 0.2095, 0.7518, 0.2215], ["O", 0.7191, 0.0529, 0.4748], ["O", 0.6417, 0.706, 0.8415], ["O", 0.4795, 0.0195, 0.4037], ["Nb", 0.6824, 0.8213, 0.7467], ["Nb", 0.7433, 0.586, 0.8768], ["O", 0.7568, 0.2899, 0.6246], ["Ti", 0.5109, 0.4128, 0.4662], ["O", 0.7267, 0.2857, 0.9682], ["O", 0.8126, 0.8664, 0.8271], ["Ti", 0.3164, 0.1901, 0.7829], ["O", 0.8158, 0.6242, 0.0082], ["O", 0.7854, 0.0404, 0.7038], ["O", 0.336, 0.2505, 0.6473], ["O", 0.9093, 0.7064, 0.4573], ["Ti", 0.7171, 0.4241, 0.5923], ["Ti", 0.8655, 0.319, 0.9333], ["O", 0.8267, 0.88, 0.3622], ["O", 0.5708, 0.577, 0.4644], ["O", 0.7035, 0.4836, 0.7407], ["O", 0.5918, 0.9277, 0.8179], ["O", 0.6053, 0.8883, 0.6161], ["Ti", 0.2624, 0.4994, 0.3858], ["O", 0.4577, 0.665, 0.6531], ["O", 0.9817, 0.7987, 0.6849], ["O", 0.0927, 0.8235, 0.4829], ["Ti", 0.7246, 0.8974, 0.4762], ["Ti", 0.2139, 0.271, 0.3068], ["O", 0.055, 0.7739, 0.249], ["O", 0.2927, 0.4177, 0.2618], ["O", 0.5171, 0.3311, 0.8725], ["O", 0.5652, 0.2701, 0.152], ["O", 0.2445, 0.0587, 0.7837], ["Ti", 0.7699, 0.1364, 0.5971], ["O", 0.6313, 0.8035, 0.4206], ["Nb", 0.9707, 0.8251, 0.3738], ["Nb", 0.5521, 0.7058, 0.5314], ["O", 0.2626, 0.6358, 0.296], ["Ti", 0.6114, 0.3657, 0.0344], ["O", 0.399, 0.9649, 0.653], ["Ti", 0.3717, 0.4079, 0.9258], ["O", 0.4237, 0.7842, 0.4605], ["O", 0.8211, 0.3059, 0.2484], ["O", 0.1785, 0.1383, 0.3707], ["Ti", 0.1313, 0.0255, 0.4492], ["O", 0.8637, 0.462, 0.8925], ["O", 0.691, 0.694, 0.6217], ["Ti", 0.5556, 0.439, 0.7822], ["O", 0.2444, 0.6681, 0.5876], ["O", 0.2661, 0.9581, 0.4886], ["O", 0.6389, 0.191, 0.3316], ["O", 0.1493, 0.2468, 0.7259], ["O", 0.924, 0.1594, 0.5861], ["O", 0.9326, 0.2396, 0.8191], ["O", 0.2276, 0.7267, 0.0712], ["Nb", 0.9984, 0.4831, 0.5078], ["O", 0.6833, 0.4352, 0.1414], ["O", 0.5139, 0.4052, 0.3041], ["Ti", 0.2156, 0.3372, 0.6072], ["O", 0.9406, 0.3617, 0.0575], ["O", 0.4798, 0.2626, 0.4652], ["O", 0.0514, 0.5962, 0.966], ["Ti", 0.9011, 0.9256, 0.7268], ["O", 0.2957, 0.8691, 0.2721], ["O", 0.0215, 0.6152, 0.6157], ["Ti", 0.9355, 0.5289, 0.031], ["O", 0.336, 0.222, 0.225]]}, "structure_after_r2scan": {"lattice_angstrom": [[12.402, 0.062, 0.149], [0.062, 12.192, -0.126], [0.149, -0.126, 11.483]], "sites_fractional": [["O", 0.1409, 0.0855, 0.5976], ["O", 0.1983, 0.8479, 0.676], ["Ti", 0.3279, 0.586, 0.6767], ["O", 0.0229, 0.9598, 0.4033], ["Nb", 0.8825, 0.6797, 0.6156], ["O", 0.5666, 0.4115, 0.6226], ["O", 0.5945, 0.1237, 0.6062], ["O", 0.938, 0.3963, 0.3969], ["O", 0.815, 0.8427, 0.6067], ["O", 0.0457, 0.3424, 0.6107], ["O", 0.4167, 0.5056, 0.8007], ["O", 0.6108, 0.5112, 0.9367], ["Ti", 0.3815, 0.9164, 0.3876], ["O", 0.2305, 0.655, 0.7869], ["O", 0.8215, 0.673, 0.7702], ["Ti", 0.9543, 0.3861, 0.2301], ["Ti", 0.4213, 0.3517, 0.2064], ["O", 0.6834, 0.4072, 0.4315], ["Ti", 0.2519, 0.9783, 0.6532], ["O", 0.8502, 0.5145, 0.5793], ["Ti", 0.1872, 0.623, 0.9364], ["O", 0.242, 0.4488, 0.6907], ["Nb", 0.6753, 0.34, 0.2743], ["Nb", 0.5291, 0.0203, 0.7079], ["O", 0.4371, 0.4238, 0.0663], ["Ti", 0.1284, 0.7289, 0.6141], ["O", 0.0028, 0.0295, 0.7707], ["O", 0.949, 0.5299, 0.1921], ["O", 0.3755, 0.4871, 0.5154], ["O", 0.1086, 0.5193, 0.4308], ["O", 0.4549, 0.1129, 0.814], ["O", 0.2204, 0.3432, 0.4647], ["O", 0.3061, 0.2792, 0.9208], ["Nb", 0.0187, 0.17, 0.7085], ["O", 0.2486, 0.4972, 0.9659], ["O", 0.0936, 0.3359, 0.231], ["Ti", 0.5539, 0.1459, 0.4458], ["Nb", 0.2187, 0.7493, 0.2161], ["O", 0.731, 0.0414, 0.4627], ["O", 0.6344, 0.7141, 0.8529], ["O", 0.4761, 0.0299, 0.3891], ["Nb", 0.6887, 0.8175, 0.747], ["Nb", 0.7335, 0.5941, 0.8847], ["O", 0.7621, 0.2849, 0.6142], ["Ti", 0.5041, 0.4219, 0.4732], ["O", 0.7227, 0.2955, 0.9594], ["O", 0.8127, 0.876, 0.8337], ["Ti", 0.3169, 0.1756, 0.8021], ["O", 0.8088, 0.6288, 0.0206], ["O", 0.7956, 0.0408, 0.6942], ["O", 0.3333, 0.2359, 0.6619], ["O", 0.9075, 0.6941, 0.4522], ["Ti", 0.723, 0.42, 0.5902], ["Ti", 0.8587, 0.3305, 0.9276], ["O", 0.8415, 0.8669, 0.3573], ["O", 0.5541, 0.582, 0.4529], ["O", 0.7016, 0.4905, 0.7448], ["O", 0.6002, 0.9325, 0.8195], ["O", 0.611, 0.8867, 0.6122], ["Ti", 0.2546, 0.5171, 0.4182], ["O", 0.4461, 0.672, 0.6465], ["O", 0.987, 0.7949, 0.6803], ["O", 0.1, 0.7738, 0.4717], ["Ti", 0.7294, 0.8895, 0.4693], ["Ti", 0.2119, 0.2906, 0.3077], ["O", 0.0671, 0.7792, 0.2326], ["O", 0.3019, 0.4312, 0.2876], ["O", 0.5181, 0.3376, 0.8745], ["O", 0.5605, 0.2778, 0.1493], ["O", 0.2493, 0.043, 0.7948], ["Ti", 0.7869, 0.1318, 0.579], ["O", 0.636, 0.8018, 0.4052], ["Nb", 0.9813, 0.8132, 0.3702], ["Nb", 0.5512, 0.7126, 0.5232], ["O", 0.2588, 0.6392, 0.3087], ["Ti", 0.6046, 0.3695, 0.03], ["O", 0.404, 0.9701, 0.639], ["Ti", 0.3664, 0.4095, 0.927], ["O", 0.429, 0.7996, 0.453], ["O", 0.8198, 0.3112, 0.2424], ["O", 0.1608, 0.1525, 0.3478], ["Ti", 0.1335, 0.0469, 0.4441], ["O", 0.8591, 0.4739, 0.8885], ["O", 0.6811, 0.694, 0.6154], ["Ti", 0.555, 0.4486, 0.7859], ["O", 0.2403, 0.6347, 0.5568], ["O", 0.2574, 0.9645, 0.4683], ["O", 0.6446, 0.1987, 0.3359], ["O", 0.148, 0.2362, 0.7571], ["O", 0.9358, 0.151, 0.5681], ["O", 0.9231, 0.2425, 0.8146], ["O", 0.2359, 0.7132, 0.059], ["Nb", 0.9976, 0.4586, 0.5251], ["O", 0.6785, 0.4407, 0.1419], ["O", 0.5177, 0.4145, 0.3096], ["Ti", 0.2129, 0.3229, 0.6291], ["O", 0.9377, 0.3707, 0.0547], ["O", 0.4755, 0.2692, 0.4654], ["O", 0.0441, 0.6018, 0.9669], ["Ti", 0.9013, 0.9263, 0.7269], ["O", 0.3073, 0.8659, 0.253], ["O", 0.0227, 0.6032, 0.6264], ["Ti", 0.9286, 0.5365, 0.0338], ["O", 0.3314, 0.2379, 0.2216]]}, "run_times": ["r²SCAN and HSE06 on the channel's crystal in our DFT code (8 atoms): 46 s on 16 vCPUs (Intel Xeon).", "melt, quench and vibrations of the glass with PET-MAD, 6 runs (104 atoms): 1,478 to 1,916 s each on 4 vCPUs (AMD EPYC).", "r²SCAN relaxation of the glass in our DFT code, 6 runs (104 atoms): 357 to 1,342 s each on 16 vCPUs (AMD EPYC, Intel Xeon).", "levels of the glass in our DFT code, once with HSE06 and twice with dielectric-dependent PBE0, 6 runs (104 atoms): 288 to 648 s each on 16 vCPUs (AMD EPYC).", "melt and quench of the insulator on the channel with PET-MAD, 10 runs (226 atoms): 824 to 3,261 s each on 16 vCPUs (AMD EPYC).", "r²SCAN relaxation of the stack in our DFT code, 10 runs (226 atoms): 227 to 1,166 s each on 16 vCPUs (AMD EPYC, Intel Xeon)."]}